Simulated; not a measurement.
{"formula": "CrFe3", "space_group": "Fm-3m", "property": "orbital make-up of the electronic states", "method": {"name": "r²SCAN, with Löwdin's projections of the states", "program": "our DFT code", "known_error": "In our tests on 61 crystals, our DFT code and VASP agreed within 0.05 eV on a centre and 1 point on a share nine times in ten, but another choice of orbitals often changes a share by 10 to 60% of itself, and typically moves a centre by 0.1 eV, or by 0.3 for an early metal's d and 0.7 for a metal's p."}, "notes": ["Our DFT code projects the states on free atoms' orbitals, made orthogonal by Löwdin's method, and our own script averages over energy, so counts and shares are approximate.", "A shell's centre is the mean energy of the middle 80% of its filled states, over all its element's atoms, and its marks are the means around their 10% and 90% points. Its count includes its share of the bonds, so a formally empty shell has one too.", "Energies are from the Fermi level, and states are counted down to −12 eV, or −17 for Cr 3d. A shell may have gaps between its marks, so its centre is a mean and needn't be a level. Weight in a distant band can pull a mark far out, and the centre too.", "Densities of states are of both spins, and are converged to about 5%, except beside narrow peaks and in dips. Those at the Fermi level are averaged over about 0.1 eV, so beside a steep edge they take in its tail.", "The rest of the states lies in shells that aren't named, such as most elements' outer s, or in no orbital, as between the atoms. Most metals' empty p shells aren't projected on, so their neighbours' counts and shares take in part of that weight.", "The remaining notes are on the crystal's structure and ground state.", "r²SCAN puts the magnetic metals Cr, Fe and Co too low in energy beside many of their compounds, so one that has been made can seem unstable, most of all where that element is among its competing phases.", "r²SCAN can give a metal moments that are too large, or that the real one lacks, and can choose the wrong order."], "caution": "The crystal's structure or ground state is in some doubt; see the notes after the results.", "structure": {"cell": {"a": 5.759}, "sites": [["Cr", "4a", 0, 0, 0], ["Fe", "4b", 0.5, 0.5, 0.5], ["Fe", "8c", 0.25, 0.25, 0.25]], "relaxed_in": "r²SCAN", "starting_structure": "a calculated one from the Open Quantum Materials Database"}, "values": {"filled_shells": {"Cr 3d": {"electrons_per_atom": 5.1, "centre_eV": -2.9, "lower_mark_eV": -4.7, "upper_mark_eV": -0.6}, "Fe 3d": {"electrons_per_atom": 6.7, "centre_eV": -2.99, "lower_mark_eV": -4.9, "upper_mark_eV": -1.1}}, "states_at_the_fermi_level_per_eV_per_atom": 0.76, "mean_states_per_eV_per_atom_in_ranges_from_the_fermi_level": {"−1.5 to 0 eV": 0.92, "−0.3 to 0 eV": 0.64, "0 to 0.3 eV": 1.01, "0 to 1.5 eV": 1.29}, "shares_at_the_fermi_level_percent": {"Cr 3d": 46, "Fe 3d": 38, "the rest": 16}, "states_at_the_fermi_level_per_eV_per_atom_of_its_element": {"Cr 3d": 1.41, "Fe 3d": 0.38}}, "ground_state": {"method": "r²SCAN", "program": "our DFT code", "energy_above_hull_meV_per_atom": 140, "magnetic_order": "ferrimagnetic"}, "notes_on_the_results": {"notes": ["Within 1.5 eV of the Fermi level the density of states, per eV and atom and averaged over about 0.1 eV, is highest (1.92) at +1.35 eV. Within 1.5 eV of the Fermi level it is lowest (0.56) at −0.60 eV.", "The remaining notes are on the crystal's structure and ground state.", "Another structure of this formula, one from Alexandria in space group Cmmm, lies 20 meV per atom below the crystal."]}, "run_times": {"this_property": ["Our DFT code, r²SCAN single point with density of states (4 atoms, 11×11×11 k-mesh, 20×20×20 k-mesh for the density of states, spin-polarised): 46 s on 4 vCPUs (Intel Xeon)."]}}